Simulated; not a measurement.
{"formula": "Sr3Hf2O7", "space_group": "I4/mmm", "property": "lattice thermal conductivity", "of": {"temperature_K": 300}, "method": {"name": "harmonic phonons by finite displacements in r²SCAN", "program": "Our DFT code for the forces and phonopy 4.13 for the interpolation, with our own scripts for the force constants and sums", "known_error": "In our tests of r²SCAN, 11 of 136 crystals with a measured structure had an imaginary mode, and in 7 crystals whose lowest mode was at 20i to 73i cm⁻¹, VASP's lay within 9 cm⁻¹ of it."}, "notes": ["Wavevectors q are in the reciprocal axes of the conventional cell.", "The values leave out spin–orbit coupling.", "The remaining notes are on the crystal's structure and ground state.", "The gap in r²SCAN is typically 20 to 30% too narrow, by our tests."], "caution": "Some of these results are doubtful; see the notes after them.", "values": {"conductivity_W_per_m_K": null}, "structure": {"cell": {"a": 4.108, "c": 20.902}, "sites": [["Sr", "2a", 0, 0, 0], ["Sr", "4e", 0, 0, 0.1865], ["Hf", "4e", 0, 0, 0.4004], ["O", "2b", 0, 0, 0.5], ["O", "4e", 0, 0, 0.3014], ["O", "8g", 0, 0.5, 0.0979]], "relaxed_in": "r²SCAN", "starting_structure": "a calculated one from the Alexandria database"}, "ground_state": {"method": "r²SCAN", "program": "our DFT code", "energy_above_hull_meV_per_atom": 27, "magnetic_order": "none"}, "notes_on_the_results": {"notes": ["No conductivity was calculated, since the Boltzmann equation needs every phonon to be real.", "There are imaginary modes at 2 of the 4 wavevectors that were calculated. The lowest calculated mode is 137i cm⁻¹ at q = (1/2, 1/2, 0). It has 95% of its kinetic energy on O. O moves furthest. So the crystal would distort at 0 K, unless zero-point motion prevents it. Heat can make such a structure stable, which harmonic phonons can't show.", "The remaining notes are on the crystal's structure and ground state.", "Another structure of this formula, one from the Materials Project in space group Ccce, lies 15 meV per atom below the crystal."]}, "run_times": {"this_property": ["Our DFT code, r²SCAN single point, 13 runs (12 atoms, 72 k-points): 9 to 20 s each on 4 vCPUs (AMD EPYC), summing to 3.9 min.", "Our DFT code, r²SCAN single point, 25 runs (24 atoms, 36 k-points): 11 to 23 s each on 16 vCPUs (AMD EPYC), summing to 6.5 min.", "Our DFT code, r²SCAN DFPT permittivity and Born charges with their ground state (12 atoms, 64 k-points, further k-points of its own for the field's response): 16 s on 16 vCPUs (AMD EPYC).", "phonopy, phonon spectrum and thermal properties from given force constants (12 atoms): 8 s on 4 vCPUs (Intel Xeon).", "phonopy, phonon density of states from given force constants (12 atoms): 4 s on 4 vCPUs (Intel Xeon).", "Together these used 2.1 vCPU-hours."]}}